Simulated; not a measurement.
{"formula": "Ni5RuRh6", "space_group": "Cmmm", "property": "relaxed structure and formation energy", "method": {"name": "r²SCAN", "program": "dft", "known_error": "On magnetic metals in our tests, it missed measured formation enthalpies by 0.08 eV per atom and volumes by 2% on average. Its competing phases and elements may have used any of our builds. Put on one zero, their energies agreed within 0.13 meV per atom in nine of ten, but about one magnetic run in fifty ended in another state."}, "notes": ["A learned potential took the relaxation's first steps, and DFT finished it. No distortion of lower symmetry was looked for, except any that an order of spins or orbitals brings, so the crystal may be unstable against one.", "The hull is built from a list of measured and predicted phases of these elements, in the same method. Most of those were relaxed by a learned potential and then loosely by DFT, which in a few left the potential's cell as it was.", "In our tests the cohesive energies of 22 transition metals missed by 0.4 eV per atom on average, and a compound carries its elements' errors in proportion.", "The states at the Fermi level are averaged over about 0.1 eV.", "A label such as Ni1 counts that element's sites, in the structure's order.", "The formation energy is relative to ferromagnetic fcc Ni, hcp Ru and fcc Rh.", "Our list of phases has no other structure of this formula, so none was compared.", "r²SCAN can give a metal moments that are too large, or that the real one lacks, and can choose the wrong order."], "structure": {"cell": {"a": 3.724, "b": 11.171, "c": 7.27}, "sites": [["Ni", "2a", 0, 0, 0], ["Ni", "4i", 0, 0.3352, 0], ["Ni", "4j", 0, 0.3328, 0.5], ["Ru", "2d", 0, 0, 0.5], ["Rh", "4l", 0, 0.5, 0.2485], ["Rh", "8n", 0, 0.168, 0.2486]], "relaxed_in": "r²SCAN", "before_relaxation": {"source": "a calculated one from the Alexandria database", "space_group": "Cmmm", "cell": {"a": 3.758, "b": 11.3, "c": 7.326}, "sites": [["Ni", "2a", 0, 0, 0], ["Ni", "4i", 0, 0.3358, 0], ["Ni", "4j", 0, 0.335, 0.5], ["Ru", "2d", 0, 0, 0.5], ["Rh", "4l", 0, 0.5, 0.2484], ["Rh", "8n", 0, 0.1677, 0.2475]]}}, "values": {"formation_energy_eV_per_atom": 0.048, "energy_above_hull_meV_per_atom": 50, "cohesive_energy_eV_per_atom": 5.14, "band_gap_eV": 0.0, "states_at_fermi_level_per_eV_per_atom": 1.01, "unenhanced_sommerfeld_coefficient_mJ_per_K2_per_mol_of_atoms": 2.39, "density_g_per_cm3": 11.11, "volume_Å3_per_atom": 12.6, "magnetic_order": "ferromagnetic", "kind_of_order_is_decided_in_this_method": true, "net_moment_μB_per_formula_unit": 8.09, "dimensions_of_bonding": 3, "is_polar": false, "nearest_neighbours_Å": {"Ni–Rh": 2.58, "Ru–Rh": 2.61}, "neighbours": {"Ni1": "8 Rh (4 at 2.59 and 4 at 2.61 Å) and 4 Ni at 2.62 Å [cuboctahedron]", "Ni2": "8 Rh (2 at 2.58 and 6 at 2.60 Å) and 4 Ni (2 at 2.62 and 2 at 2.66 Å) [cuboctahedron]", "Ni3": "8 Rh (2 at 2.59 and 6 at 2.61 Å), 2 Ni at 2.62 Å and 2 Ru at 2.64 Å [cuboctahedron]", "Ru": "8 Rh (4 at 2.61 and 4 at 2.62 Å) and 4 Ni at 2.64 Å [cuboctahedron]", "Rh1": "6 Ni (2 at 2.58, 2 at 2.59 and 2 at 2.61 Å), 2 Ru at 2.61 Å and 4 Rh at 2.64 Å [cuboctahedron]", "Rh2": "7 Ni (1 at 2.59, 3 at 2.60 and 3 at 2.61 Å), 4 Rh (2 at 2.61 and 2 at 2.64 Å) and 1 Ru at 2.62 Å [cuboctahedron]"}, "shortest_distances_of_other_pairs_Å": {"Ru–Ru": 3.72}, "lowest_mixture_of_other_formulas": [{"formula": "Ni4Rh", "space_group": "I4/m", "share_of_atoms": 0.521, "formation_energy_eV_per_atom": -0.002, "structure_is_from": "Alexandria"}, {"formula": "RuRh8", "space_group": "I4/mmm", "share_of_atoms": 0.402, "formation_energy_eV_per_atom": -0.002, "structure_is_from": "Alexandria"}, {"formula": "RuRh", "space_group": "P-3m1", "share_of_atoms": 0.077, "formation_energy_eV_per_atom": -0.008, "structure_is_from": "Alexandria"}], "energy_above_that_mixture_meV_per_atom": 50}, "run_times": {"relaxation_and_ground_state": ["The learned potential PET-OMat, first guess at the structure, which DFT may not use (12 atoms): 11 s on 4 vCPUs (AMD EPYC).", "r²SCAN single point, 2 runs (12 atoms): 20 s (288 k-points, light settings) and 23 s (72 k-points, spin-polarised) on 4 vCPUs (Intel Xeon).", "r²SCAN single point, 53 runs (spin-polarised): from 8 s (12 atoms, 288 k-points, light settings) to 2.1 min (24 atoms, 144 k-points, light settings) on 16 vCPUs, summing to 25 min.", "r²SCAN relaxation, 6 runs (spin-polarised): from 25 s (24 atoms, 120 k-points, 5 steps) to 2.8 min (24 atoms, 400 k-points, 4 steps) on 16 vCPUs, summing to 7.0 min.", "r²SCAN single point with band energies (12 atoms, 800 k-points, bands at 235 k-points, spin-polarised): 89 s on 16 vCPUs (Intel Xeon).", "Together these used 9.0 vCPU-hours."]}}